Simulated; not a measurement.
{"formula": "CdS", "space_group": "F-43m", "property": "point defect", "of": {"defect": "F on S's site"}, "method": {"name": "r²SCAN supercell at one k-point, searched from several starting structures in PBEsol, corrected for its size, and set against HSE06's band edges, with the energies of the states that are stable or nearly so from a larger supercell of 128 atoms", "program": "VASP 6.6.1, with our DFT code for the band edges and the permittivity, and pydefect 0.10.1 for the correction", "known_error": "Twenty donors' levels were 0.15 eV from measured ones on average, but the seven deeper than 0.1 eV were 0.4 off and the worst 1.4; formation energies were 0.5 eV off for Schottky and Frenkel pairs, nearly all in halides, and a like calculation of neutral oxygen vacancies was 0.8 eV off; those tests had no larger supercell."}, "notes": ["Charges from +1 to −1 were calculated, in a supercell of 54 atoms whose images lie 12.5 Å apart. There, at one mean-value k-point, away from Γ, VASP relaxed ten defect structures with PBEsol, and then, with r²SCAN, the best at each charge that the defect held. A relaxation stops, often at its first step in the second functional, once it is predicted to gain under 4 meV more in the first or 8 meV in the second, and that gain is counted. One that runs out of steps may have up to 50 meV left. The size correction (after Kumagai and Oba) uses a static permittivity of 9.1.", "The remaining notes are on the crystal's structure and ground state.", "The gap in r²SCAN is typically 20 to 30% too narrow, by our tests."], "caution": "Some of these results are doubtful; see the notes after them.", "values": {"host_band_gap_eV": 2.11, "stable_charges": [1, 0], "further_charges_may_be_stable": true, "transition_levels": [{"charges": "+1/0", "above_valence_band_eV": 2.08, "below_conduction_band_eV": 0.03, "kind": "shallow donor"}], "formation_energy_with_fermi_level_at_valence_band_top_eV": {"+1": -0.67, "0": 1.41, "-1": 3.58}, "formation_energy_with_fermi_level_in_mid_gap_eV": 0.38, "growth_for_these_energies": {"favours_the_defect": "most", "chemical_potentials_from_elements_at_0_K_eV": {"F": -3.74, "S": -1.61}, "in_equilibrium_with": ["elemental Cd", "solid CdF₂ from the Materials Project"]}}, "measured": ["Measured on CdS (P63mc): defect level below the conduction band 35 meV (for F, donor, anion site).", "Measured on CdS (P63mc): defect level below the conduction band 35.1 meV (for F, donor, S site).", "Measured on CdS (P63mc): defect level below the conduction band 35 meV, or 0.035 eV (for F, donor, anion site).", "Measured on CdS (P63mc): defect level below the conduction band 35.1 meV (for F, donor)."], "structure": {"cell": {"a": 5.878}, "sites": [["Cd", "4a", 0, 0, 0], ["S", "4c", 0.25, 0.25, 0.25]], "relaxed_in": "r²SCAN", "starting_structure": "a measured one from the Crystallography Open Database"}, "ground_state": {"method": "r²SCAN", "program": "our DFT code", "energy_above_hull_meV_per_atom": 0, "magnetic_order": "none"}, "notes_on_the_results": {"notes": ["Aligned by the mean electrostatic potential, HSE06's valence-band top lies 0.38 eV below r²SCAN's, and its conduction-band bottom 0.19 eV above r²SCAN's, whose gap is 1.54 eV with the supercell's settings. Unless it is said below, a deep level stays put while those edges move, so its depth changes by that edge's shift.", "With r²SCAN, VASP also relaxed the states that are stable or nearly so in a larger supercell, of 128 atoms whose images lie 16.6 Å apart, and corrected them likewise. That changed their energies by −0.03 eV at +1, −0.06 eV at 0 and −0.03 eV at −1. The results include those changes, while the structures and any other state's energy are the first cell's. Counting from the valence-band top, the first cell alone gave (+1/0) shallow, about 0.027 eV from the conduction-band bottom by a hydrogen-like model.", "The level (+1/0) is shallow: no deeper state of its electron was found by a search that began in PBEsol, and a hydrogen-like model with a calculated band mass of 0.17 free-electron masses binds it by roughly 0.027 eV. No negative state was found to be stable in the gap (though the crossing (+1/−1) lies only 0.02 eV inside the conduction band).", "At a charge of +1, it has 4 Cd at 2.49 to 2.66 Å, where S had 4 Cd at 2.55 Å.", "At a charge of −1 it or the atoms near it can rearrange, but the best such structure that was found misses being stable by 0.06 eV where it comes nearest: it has 2 Cd at 2.20 Å, where S had 4 Cd at 2.55 Å, and lies 1.3 Å off the site, and 2 Cd atoms have moved 0.7 Å towards the defect's site.", "At a charge of −1 each of the search's usual starting structures that settled in PBEsol left the extra electrons in its conduction band, which lies too low, or just below it, in an orbital that reaches far from the defect. In the perfect supercell, the best of nine other k-points puts the lowest empty level 0.78 eV higher than the usual one does. So four distorted starting structures were relaxed again at that k-point, whose total energies can't be set against the usual one's. The lowest structure that kept those electrons localised was relaxed in r²SCAN at the usual k-point, and kept them there too. Their orbital's largest share, 21%, is on one Cd. In that structure two Cd have closed up from 4.16 to 2.79 Å apart, and have 21% and 21% of the orbital.", "F₂ is taken as no richer than at 1000 K and 1 bar, and all else is at 0 K. With the Fermi level less than 0.67 eV above the valence-band top its energy is below zero, so it would form until it had pushed the Fermi level back.", "A DX centre isn't ruled out, since the search tried only a few distorted starting structures at a charge of −1. Only the nearest neighbours are listed, so longer bonds may be left out.", "Another form of this crystal is 3 meV per atom lower, so this one may be unstable to a distortion that this supercell can't hold."]}, "run_times": {"this_property": ["Our DFT code, r²SCAN single point (2 atoms, 6×6×6 k-mesh): 3 s on 4 vCPUs (AMD EPYC).", "Our DFT code, HSE06 single point (2 atoms, 6×6×6 k-mesh): 4 s on 16 vCPUs (AMD EPYC).", "Our DFT code, r²SCAN single point with band energies (2 atoms, 7×7×7 k-mesh, bands at 4 k-points): 4 s on 4 vCPUs (AMD EPYC).", "Our DFT code, r²SCAN DFPT Γ-point phonons, permittivity and Born charges with their ground state (2 atoms, 7×7×7 k-mesh, 9×9×9 k-mesh for the density and further k-points of its own for the field's response): 11 s on 4 vCPUs (AMD EPYC).", "pydefect, finite-size charge corrections, 12 runs: 2 s each on 4 vCPUs, summing to 24 s.", "Its runs, timed or not, include those on the perfect crystal, and any on an element, but not those behind its hull of competing phases."]}}